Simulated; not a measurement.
{"material": "amorphous SiO₂/largely crystalline HfO₂ with an oxide layer of 75% Ta and 25% Gd", "family": "dipole layers between amorphous silica and largely crystalline hafnia", "design": {"dopant": "Gd", "codopant": "Ta", "share": 75}, "added_cations_1e14_per_cm2": {"Gd": 1.81, "Ta": 5.44}, "method": "Learned potentials made this structure. NEP89 quenched the two films, and PET-MAD relaxed them, and then, with every mass set to 25 u, melted the middle of the stack at 5000 K, held it at 3200 K for 4.5 ps, cooled it to 1400 K in 9 ps and then to 100 K, and relaxed it. r²SCAN in VASP at 420 eV (PAW, Γ point, dipole correction) then relaxed it for up to 12 steps, towards 0.12 eV/Å. Atoms tagged 0 stayed where the potentials put them, and those tagged 2 moved as one body. A threshold shift is the vacuum step of a blank, which is the same stack with a layer of HfO₂, less this stack's. The learned potential is poor for open 4f shells, so it melted Y in place of Gd, and only the DFT relaxation tells the two apart. There Gd is trivalent, with its 4f electrons held in the core, so their levels are left out of the gap. Our DFT code has no PAW file of Eu, Gd or Yb with 4f in the core, so VASP calculated these cells. The undoped ones are our DFT code's.", "check_against_measurements": "This method missed its check: for six elements, differences between mean shifts were 0.32 V off, where 0.25 was allowed and predicting no change gives 0.44. That supports a large change's direction, and not its size. The other quantities are unchecked. Measured with Gd alone, in other stacks: about −0.35 V from a cap of unknown dose, though +0.11 V without the gate's silicon overlayer (Caraveo-Frescas et al., Applied Physics Letters, 2012).", "limits": "There is no silicon channel, gate metal or fixed charge, and the layer was put at the interface by hand. The potentials have no explicit long-range electrostatics. PET-MAD's energies favour large dipoles more than r²SCAN's do, so it probably exaggerates differences between layers. The slab's free faces can set its gap. The melt's height is fixed by an assumed volume for each oxide, which the added thickness mostly repeats.", "note": "This is one small glass. Its step scatters from glass to glass by 0.6 to 1.2 V, depending on the layer, so only the mean of many is a prediction. A state's shares are of its weight inside VASP's PAW spheres, and another division would give other shares.", "zero_of_the_shifts": "The blank only adds HfO₂ to HfO₂, which should shift nothing, yet its vacuum step lies 0.26 ± 0.05 V from that of the stack with no layer, for an unknown cause. So the zero of these shifts is unsure by about that much, and those from the blank were mostly more negative than the measured ones. This layer's mean shift is negative from the blank and positive from the stack with no layer, so the calculation doesn't show which way it moves a threshold.", "threshold_shift_of_all_cells_V": {"mean": -0.2, "standard_error": 0.069, "cells": 125, "mean_from_the_stack_with_no_layer": 0.067}, "r2SCAN": {"vacuum_step_hafnia_less_silica_eV": -1.846, "slab_gap_eV": 3.243, "highest_filled_state_shares": {"Si": 0.01, "O": 0.94, "Hf": 0.0, "Gd": 0.05, "Ta": 0.0}, "lowest_empty_state_shares": {"Si": 0.0, "O": 0.13, "Hf": 0.08, "Gd": 0.0, "Ta": 0.78}, "threshold_shift_V": 0.454, "largest_force_left_eV_per_angstrom": 0.831, "dopants": {"Gd": {"effective_coordination_number": 4.54, "oxygen_bond_angstrom": 2.222, "share_of_its_oxygens_on_Si": 0.5, "share_of_its_oxygens_on_Hf": 0.2}, "Ta": {"effective_coordination_number": 5.11, "oxygen_bond_angstrom": 1.956, "share_of_its_oxygens_on_Si": 0.24, "share_of_its_oxygens_on_Hf": 0.48}}, "Si_O_Si_bridges": 43, "oxygens_on_one_Si": 10, "O_O_bonds": 0}, "structure_from_the_learned_potentials": {"cell_angstrom": [10.5, 10.5, 30.0], "elements": "Si O O O O O O O O O Si Si O Si O O O O O Si O O Si Si Si O O Si O O O O O Si Si Si Si O O O Si O Si O O Si O Si O O O O O O O Si Si O O Si O Si Si O O Si O O O O O Si Hf Hf O Hf Hf O O O Hf O Hf O O O O O O O O O O O Hf Hf O O O O O O O O O O O Hf O O O Hf O Hf Hf O Hf O O Hf O Hf Hf O O Hf O O Hf O O Hf Hf O Hf O O O Hf O Hf O O Hf O Gd O O O Ta O O O Ta O O Ta O O Gd O O O O O Ta O Ta O Ta", "tags": "01001000000011111010000110011010001111010101011010101011001001100001111011121212221222222221112211222112122112121211121212221112211121211112122111111111111111111111111111", "positions_angstrom": [[1.001, 0.464, 6.412], [0.522, 8.951, 9.957], [0.733, 9.462, 5.786], [10.414, 1.648, 6.071], [2.895, 7.245, 10.34], [9.079, 9.995, 8.75], [3.467, 5.588, 7.625], [7.79, 6.24, 5.424], [2.524, 7.428, 5.799], [0.857, 7.606, 7.737], [3.625, 1.691, 6.876], [9.263, 5.832, 6.007], [4.87, 9.309, 14.631], [5.253, 8.222, 13.509], [8.077, 0.117, 14.187], [0.374, 2.121, 12.7], [8.346, 6.646, 11.523], [1.061, 4.887, 7.974], [0.605, 6.627, 12.93], [0.24, 6.236, 8.367], [2.949, 3.075, 7.363], [9.174, 3.035, 8.104], [0.988, 7.881, 6.135], [9.233, 5.514, 10.773], [3.107, 3.307, 11.181], [4.939, 6.402, 5.476], [7.831, 2.153, 6.046], [1.148, 1.05, 11.718], [10.469, 6.253, 9.98], [4.55, 7.909, 7.556], [5.07, 1.267, 10.625], [6.599, 3.22, 8.104], [0.977, 0.293, 8.018], [2.572, 4.368, 8.237], [7.217, 1.549, 14.282], [0.085, 10.297, 9.284], [0.517, 3.724, 12.625], [7.572, 9.1, 10.648], [10.41, 6.859, 5.415], [6.785, 8.19, 12.967], [3.802, 6.824, 6.591], [7.276, 2.695, 10.462], [9.294, 2.764, 6.48], [8.26, 4.832, 9.699], [5.089, 1.95, 6.208], [8.0, 8.173, 11.878], [3.0, 3.997, 9.725], [7.906, 3.385, 9.081], [2.55, 1.78, 11.236], [3.947, 0.714, 8.11], [4.315, 8.148, 12.214], [9.305, 6.053, 7.631], [0.171, 0.98, 10.402], [6.349, 5.993, 7.586], [1.967, 4.116, 12.02], [5.955, 2.375, 11.388], [7.565, 9.588, 9.08], [6.233, 4.165, 5.65], [3.25, 3.61, 15.934], [6.339, 5.727, 5.98], [6.504, 0.295, 8.854], [4.934, 0.32, 9.337], [4.285, 7.939, 10.537], [2.498, 0.951, 5.964], [7.126, 8.416, 8.061], [6.422, 2.822, 6.517], [9.533, 4.225, 5.755], [1.408, 10.166, 12.465], [5.574, 7.162, 9.883], [4.694, 3.45, 11.659], [4.392, 9.435, 9.931], [5.906, 7.376, 8.292], [1.827, 2.853, 20.474], [8.956, 1.331, 20.749], [9.81, 4.395, 11.779], [8.802, 7.106, 24.157], [5.399, 8.564, 20.298], [1.799, 8.36, 22.572], [4.999, 6.663, 19.882], [1.802, 0.385, 22.767], [3.551, 9.772, 23.056], [5.301, 8.36, 22.574], [5.432, 2.914, 20.505], [0.054, 5.956, 24.58], [3.551, 3.149, 24.527], [8.802, 5.633, 22.771], [0.052, 8.396, 24.529], [5.3, 3.109, 22.571], [7.047, 3.148, 24.526], [7.051, 8.398, 24.532], [3.553, 0.709, 24.581], [0.302, 8.002, 15.182], [3.762, 1.685, 20.099], [1.532, 1.328, 18.843], [3.552, 4.521, 23.056], [0.052, 9.77, 23.059], [2.835, 5.356, 14.012], [4.142, 5.853, 17.29], [0.052, 3.147, 24.525], [7.05, 0.708, 24.585], [1.802, 3.11, 22.571], [7.322, 7.589, 19.292], [0.189, 2.002, 21.085], [3.552, 5.958, 24.583], [3.532, 4.255, 20.877], [8.801, 8.36, 22.574], [5.303, 0.384, 22.767], [1.235, 7.619, 17.104], [6.898, 4.555, 20.902], [5.3, 5.635, 22.768], [5.807, 4.655, 15.364], [7.051, 9.771, 23.061], [9.142, 9.56, 18.673], [1.803, 7.105, 24.154], [3.134, 10.46, 19.176], [5.374, 4.141, 18.853], [8.061, 8.256, 17.462], [8.8, 0.384, 22.772], [5.25, 6.822, 14.415], [5.302, 1.856, 24.154], [0.58, 5.496, 16.461], [8.801, 1.856, 24.156], [5.301, 7.106, 24.157], [7.05, 5.959, 24.581], [1.857, 6.533, 18.753], [5.212, 10.349, 16.277], [7.101, 9.528, 20.946], [0.052, 0.708, 24.581], [1.803, 1.857, 24.154], [8.684, 4.726, 18.417], [10.116, 9.988, 20.928], [3.572, 5.447, 19.152], [7.05, 4.521, 23.056], [0.627, 4.456, 20.483], [0.052, 4.521, 23.055], [3.584, 0.954, 17.173], [9.347, 1.607, 18.728], [8.534, 5.348, 14.788], [8.886, 8.485, 20.499], [1.804, 5.635, 22.764], [10.411, 5.61, 19.05], [3.548, 8.399, 24.526], [8.801, 3.11, 22.572], [6.92, 5.434, 19.154], [7.003, 6.429, 17.081], [9.592, 3.756, 15.954], [9.84, 10.217, 16.208], [9.873, 7.32, 17.759], [4.739, 9.465, 18.513], [9.292, 9.209, 14.579], [0.433, 4.222, 14.193], [8.228, 2.588, 14.937], [8.067, 7.996, 15.329], [4.0, 5.41, 15.492], [1.503, 9.47, 18.033], [5.953, 1.317, 15.303], [10.43, 0.355, 17.902], [2.612, 7.038, 15.696], [3.649, 9.476, 20.839], [1.399, 8.153, 11.592], [6.874, 9.72, 16.984], [2.381, 3.742, 18.523], [0.678, 2.053, 16.569], [9.306, 8.719, 12.73], [7.011, 1.811, 20.467], [6.993, 6.111, 15.244], [9.728, 6.744, 20.427], [1.141, 6.076, 14.562], [6.574, 1.922, 12.826], [2.418, 2.475, 17.128]]}, "structure_after_r2SCAN": {"cell_angstrom": [10.5, 10.5, 30.0], "elements": "Si O O O O O O O O O Si Si O Si O O O O O Si O O Si Si Si O O Si O O O O O Si Si Si Si O O O Si O Si O O Si O Si O O O O O O O Si Si O O Si O Si Si O O Si O O O O O Si Hf Hf O Hf Hf O O O Hf O Hf O O O O O O O O O O O Hf Hf O O O O O O O O O O O Hf O O O Hf O Hf Hf O Hf O O Hf O Hf Hf O O Hf O O Hf O O Hf Hf O Hf O O O Hf O Hf O O Hf O Gd O O O Ta O O O Ta O O Ta O O Gd O O O O O Ta O Ta O Ta", "tags": "01001000000011111010000110011010001111010101011010101011001001100001111011121212221222222221112211222112122112121211121212221112211121211112122111111111111111111111111111", "positions_angstrom": [[1.001, 0.464, 6.412], [0.654, 9.021, 9.976], [0.733, 9.462, 5.786], [10.414, 1.648, 6.071], [3.019, 7.265, 10.658], [9.079, 9.995, 8.75], [3.467, 5.588, 7.625], [7.79, 6.24, 5.424], [2.524, 7.428, 5.799], [0.857, 7.606, 7.737], [3.625, 1.691, 6.876], [9.263, 5.832, 6.007], [5.312, 10.119, 14.35], [5.468, 8.773, 13.509], [8.561, 0.631, 13.916], [0.333, 2.314, 12.75], [8.342, 6.648, 11.521], [1.061, 4.887, 7.974], [0.566, 6.6, 12.838], [0.24, 6.236, 8.367], [2.949, 3.075, 7.363], [9.174, 3.035, 8.104], [0.988, 7.881, 6.135], [9.25, 5.538, 10.769], [3.098, 3.287, 11.201], [4.939, 6.402, 5.476], [7.831, 2.153, 6.046], [1.013, 1.197, 11.808], [10.47, 6.304, 9.972], [4.55, 7.909, 7.556], [5.088, 1.223, 10.659], [6.599, 3.22, 8.104], [0.977, 0.293, 8.018], [2.572, 4.368, 8.237], [7.6, 2.007, 14.105], [0.091, 10.318, 9.291], [0.569, 3.909, 12.693], [7.532, 9.1, 10.647], [10.41, 6.859, 5.415], [6.996, 8.173, 13.055], [3.802, 6.824, 6.591], [7.286, 2.665, 10.421], [9.294, 2.764, 6.48], [8.274, 4.827, 9.714], [5.089, 1.95, 6.208], [8.111, 8.203, 11.828], [2.924, 3.921, 9.727], [7.906, 3.385, 9.081], [2.504, 1.742, 11.372], [3.947, 0.714, 8.11], [4.607, 8.543, 12.19], [9.305, 6.053, 7.631], [0.13, 0.981, 10.458], [6.349, 5.993, 7.586], [2.049, 4.153, 12.075], [5.969, 2.39, 11.357], [7.565, 9.588, 9.08], [6.233, 4.165, 5.65], [3.637, 4.092, 15.531], [6.339, 5.727, 5.98], [6.504, 0.295, 8.854], [4.936, 0.324, 9.328], [4.384, 8.029, 10.615], [2.498, 0.951, 5.964], [7.126, 8.416, 8.061], [6.422, 2.822, 6.517], [9.533, 4.225, 5.755], [0.996, 10.381, 12.837], [5.593, 7.192, 9.891], [4.693, 3.44, 11.599], [4.342, 9.434, 9.836], [5.906, 7.376, 8.292], [2.242, 3.557, 20.145], [9.343, 2.043, 20.387], [9.859, 4.45, 11.764], [9.201, 7.866, 23.797], [5.819, 9.242, 19.954], [2.198, 9.12, 22.212], [5.334, 7.373, 19.485], [2.201, 1.146, 22.407], [3.95, 10.532, 22.696], [5.7, 9.12, 22.214], [5.826, 3.636, 20.177], [0.454, 6.716, 24.22], [3.95, 3.909, 24.167], [9.201, 6.394, 22.41], [0.45, 9.156, 24.169], [5.699, 3.87, 22.211], [7.446, 3.908, 24.166], [7.45, 9.159, 24.172], [3.952, 1.469, 24.221], [0.756, 8.376, 14.765], [4.17, 2.397, 19.82], [1.916, 1.972, 18.594], [3.951, 5.281, 22.696], [0.45, 10.531, 22.698], [3.012, 5.881, 13.768], [4.568, 6.245, 16.97], [0.451, 3.908, 24.165], [7.45, 1.469, 24.225], [2.201, 3.871, 22.211], [7.703, 8.26, 18.974], [0.529, 2.806, 20.693], [3.951, 6.718, 24.223], [3.942, 4.974, 20.546], [9.2, 9.12, 22.214], [5.702, 1.145, 22.406], [1.625, 8.399, 16.768], [7.277, 5.318, 20.587], [5.699, 6.395, 22.407], [6.187, 5.402, 14.69], [7.45, 10.531, 22.7], [9.604, 10.117, 18.316], [2.202, 7.866, 23.794], [3.565, 11.178, 18.903], [5.801, 4.807, 18.552], [8.497, 8.847, 17.071], [9.2, 1.144, 22.411], [5.289, 7.68, 14.687], [5.701, 2.616, 23.794], [0.848, 5.701, 16.389], [9.2, 2.617, 23.796], [5.7, 7.866, 23.796], [7.449, 6.72, 24.22], [2.246, 7.223, 18.328], [5.629, 10.936, 16.152], [7.496, 10.245, 20.596], [0.451, 1.469, 24.221], [2.202, 2.618, 23.794], [9.009, 5.352, 18.124], [10.493, 10.73, 20.558], [3.91, 6.13, 18.815], [7.449, 5.282, 22.696], [1.142, 5.192, 20.03], [0.452, 5.282, 22.695], [4.005, 1.63, 16.927], [9.703, 2.222, 18.307], [8.964, 5.898, 14.812], [9.271, 9.174, 20.144], [2.203, 6.396, 22.404], [10.795, 6.259, 18.608], [3.946, 9.16, 24.166], [9.2, 3.87, 22.212], [7.282, 6.142, 18.818], [7.338, 7.098, 16.717], [9.714, 4.114, 16.03], [10.465, 10.592, 15.918], [10.312, 7.892, 17.298], [5.157, 10.174, 18.201], [9.916, 9.828, 14.141], [0.64, 4.427, 14.225], [8.61, 3.175, 14.474], [8.612, 8.635, 15.032], [4.342, 5.964, 15.163], [2.014, 10.128, 17.785], [6.538, 1.911, 15.36], [10.893, 0.947, 17.612], [2.824, 7.369, 15.591], [4.089, 10.19, 20.524], [1.424, 8.23, 11.702], [7.323, 10.327, 16.75], [2.87, 4.337, 18.19], [1.031, 2.48, 16.282], [9.433, 8.816, 12.488], [7.417, 2.553, 20.144], [7.446, 6.844, 14.851], [10.14, 7.469, 19.976], [1.296, 6.342, 14.505], [6.651, 2.069, 12.779], [2.772, 3.09, 16.79]]}, "run_times": ["melt and quench of 2 cells with the learned potential PET-MAD, 64 runs (170 atoms): 2,797 to 6,468 s each on 4 vCPUs (AMD EPYC, Intel Xeon).", "r²SCAN relaxation in VASP, 127 runs (170 atoms): 1,144 to 11,300 s each on 16 vCPUs (AMD EPYC, Intel Xeon).", "HSE06 single point in VASP, 4 runs (170 atoms): 1,618 to 2,633 s each on 16 vCPUs (AMD EPYC)."]}